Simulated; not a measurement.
{"material": "amorphous Mg₅₀Zr₅₀ oxide", "nominal_atomic_percent": {"Mg": 20.0, "O": 60.0, "Zr": 20.0}, "how_its_cells_were_made": "The learned potential PET-MAD-S 1.6 cooled 6 melts of about 100 atoms (starting temperature 3500 to 3900 K) at 79 to 710 K/ps, with its pressure corrected to DFT's, to 45% of their starting temperature, and then to 300 K in a few ps. VASP, in r²SCAN+rVV10 without spin, then relaxed each glass's atoms and volume at 0 K. Springs kept the hot anions from pairing. So fast a quench leaves more disorder than a real glass has, and the composition may really crystallise or unmix.", "cell": "Number 1 of 6. One cell's values scatter about the glass's.", "atoms_in_the_cell": {"Mg": 20, "O": 60, "Zr": 20}, "structure": {"method": "A learned potential's quench, last relaxed in r²SCAN+rVV10 by our DFT code.", "cubic_cell_side_angstrom": 10.578, "positions_angstrom": {"Mg": [[6.45, 6.85, 7.22], [3.82, 7.04, 4.71], [7.62, 2.16, 4.23], [8.55, 9.11, 5.2], [5.7, 2.25, 7.13], [3.57, 9.57, 3.19], [10.56, 0.63, 3.18], [9.81, 1.59, 6.5], [3.82, 2.46, 3.88], [2.46, 5.95, 9.82], [4.49, 1.06, 0.97], [7.96, 4.27, 7.35], [2.69, 9.41, 0.04], [7.33, 0.04, 2.37], [8.38, 4.73, 1.29], [2.38, 1.96, 8.57], [8.3, 6.74, 9.38], [0.32, 8.0, 10.14], [6.27, 7.42, 2.93], [3.22, 7.81, 7.66]], "O": [[1.28, 7.54, 8.35], [3.35, 3.49, 9.47], [7.2, 8.85, 1.58], [0.93, 1.72, 1.75], [4.03, 8.74, 9.32], [6.77, 8.0, 9.06], [1.75, 10.27, 3.86], [3.47, 5.1, 0.82], [6.23, 10.4, 9.77], [3.89, 3.87, 5.26], [1.44, 4.49, 7.7], [0.98, 4.87, 10.57], [4.22, 0.57, 4.5], [1.04, 0.95, 7.23], [3.91, 5.72, 3.28], [1.51, 4.33, 2.56], [8.77, 0.64, 9.5], [4.21, 9.67, 1.36], [6.68, 5.53, 3.4], [8.94, 6.6, 0.68], [2.36, 6.55, 6.08], [5.53, 6.76, 1.15], [10.0, 7.53, 5.73], [7.05, 8.62, 6.46], [6.1, 2.5, 9.09], [2.01, 7.48, 0.52], [3.93, 6.06, 8.56], [6.46, 4.11, 0.6], [3.79, 2.7, 1.87], [6.95, 5.43, 8.67], [1.04, 9.97, 9.59], [9.67, 1.91, 4.51], [6.32, 1.36, 1.44], [9.82, 9.48, 3.71], [3.39, 0.76, 9.92], [8.96, 3.33, 0.01], [1.52, 9.22, 6.18], [5.07, 8.49, 4.07], [9.11, 4.31, 3.11], [8.94, 0.91, 1.69], [7.2, 0.15, 4.33], [3.74, 1.47, 7.21], [7.06, 3.03, 5.91], [10.51, 4.9, 5.3], [9.36, 8.5, 8.83], [0.05, 6.92, 3.04], [10.41, 9.31, 1.05], [5.76, 3.18, 3.56], [2.52, 7.84, 3.41], [1.84, 2.23, 4.71], [7.65, 5.63, 5.96], [9.61, 5.65, 8.33], [6.26, 0.38, 7.21], [0.9, 2.26, 9.81], [9.35, 2.99, 7.7], [4.97, 6.26, 6.03], [8.06, 7.68, 3.76], [9.19, 10.28, 6.81], [5.2, 4.09, 7.36], [4.04, 9.42, 6.74]], "Zr": [[2.2, 6.23, 2.15], [5.28, 4.46, 9.39], [5.87, 4.56, 5.14], [2.45, 0.53, 5.72], [0.83, 8.44, 4.36], [2.14, 3.27, 0.74], [5.69, 9.88, 5.43], [9.15, 8.12, 2.01], [5.13, 4.59, 2.1], [3.35, 4.85, 6.9], [10.38, 0.72, 0.28], [4.58, 10.56, 8.48], [7.39, 1.93, 10.5], [7.71, 9.73, 8.31], [8.83, 5.91, 4.37], [0.35, 3.47, 3.96], [10.34, 3.87, 9.18], [5.63, 8.46, 0.18], [0.43, 6.18, 6.96], [0.31, 9.56, 7.76]]}}, "density": {"method": "The volume that VASP's r²SCAN+rVV10 gave after the learned potential's quench.", "known_error": "It was 4% from the measured density (root mean square) in 45 oxide glasses and dense films.", "g_per_cm3": 4.59}, "thermal_conductivity": {"method": "Calculated by the harmonic theory of Allen and Feldman, in r²SCAN+rVV10 without spin, by our plane-wave PAW DFT code. That relaxed the cell's atoms again at its volume, to 0.003 eV/Å, and found its force constants by perturbation theory, at 500 eV and Γ. They were interpolated to 4×4×4 wavevectors, with the long-ranged forces of the Born charges. A mode's diffusivity sums its couplings to the others by the heat flux, and we gave that sum's delta function a Gaussian's standard deviation of 1.2 meV, which is four spacings of the lower half of the modes. The modes have Bose–Einstein statistics, and the structure is frozen at every temperature. Anharmonicity, the long free paths of sound waves, any electrons' heat and a film's interfaces are left out.", "known_error": "It usually reads low, and it failed its check on films. For about 55 bulk oxide glasses at room temperature, it gave a median 0.8 of the measured value, and 0.65 to 1.1 for eight in ten. About a quarter of those were measured as diffusivities, which we multiplied by our own heat capacities. For 19 oxide and nitride films the median was 0.8 too, but that range was 0.5 to 1.6, and it predicted the changes between one laboratory's films no better than assuming none. In–Zn and In–Ga–Zn oxides read 0.45 to 0.75, and no oxide of Hf or Zr could be checked. Other temperatures are nearly unchecked, and the cold values can be much lower still, as Si₃N₄'s was at 100 K.", "cautions": ["Some of these results are doubtful; see the notes after them."], "at_300_k_w_per_m_k": 1.11, "along_x_y_and_z_at_300_k_w_per_m_k": [1.12, 1.09, 1.12], "by_temperature_w_per_m_k": {"100 K": 0.495, "150 K": 0.734, "200 K": 0.907, "250 K": 1.03, "300 K": 1.11, "400 K": 1.21, "500 K": 1.26, "600 K": 1.29}, "notes_on_the_results": {"cautions": ["In this cell, the Bragg reflections are near or over our limit for a glass, so there may be some crystalline order."]}}, "dielectric_response": {"method": "Perturbation theory in r²SCAN+rVV10 by our DFT code, on a shifted 2×2×2 mesh, with the ions' part from the harmonic modes at Γ. One soft mode can dominate that part in a cell.", "known_error": "These weren't themselves checked against measurements. In 356 oxide cells both constants were a median 2% above those of a method in VASP, whose static constant erred by about 25% against measured oxides. That one was 1.6 to 1.8 times too high for five of nine films with much La or Zr, and only 0.4 to 0.6 of the four highest measured constants, those of Nb₂O₅, SrTa₂O₆, LaLuO₃ and a bismuth borate.", "electronic_dielectric_constant": 3.96, "static_dielectric_constant": 18.8, "mean_born_charges_e": {"Mg": 2.12, "O": -2.31, "Zr": 4.8}}, "notes_on_the_results": {"remarks": ["2 of the 6 melts showed Bragg peaks at first, and ended amorphous only when cooled again, faster."]}, "run_times": ["r²SCAN+rVV10 relaxation, perturbation theory with a field and Allen–Feldman sums in our DFT code (100 atoms): 444 s on 16 vCPUs (AMD EPYC)."]}